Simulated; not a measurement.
{"title": "In dissolved in TiSi", "series": ["Guests in TiSi, between the sites", "Guests in TiSi, on the Si site", "Guests in TiSi, on the Ti site", "In in silicides, between the sites", "In in silicides, on a metal's site", "In in silicides, on a non-metal's site"], "method": "Plane-wave PAW DFT in our DFT code, in a neutral periodic cell of the ideal crystal, of fixed size, at 0 K, with no zero-point energy or spin–orbit coupling. The learned potential PET-MAD-S 1.6 proposed starting structures, and gives none of the values. r²SCAN relaxed them with quicker settings: a 2×2×2 k-mesh, a smearing of 0.2 eV, coarser grids, larger cores for a host's late metals, and plane waves that fade out around 390 eV. r²SCAN's energies are single points at those structures, on a 6×6×5 mesh (interpolated from a coarser one) with that cutoff at 390 eV and a search for lower electronic and magnetic states, and are extrapolated from a smearing of 0.1 eV to none. PBEsol, RPBE and optB86b-vdW gave single points on the coarse mesh, with spin only where r²SCAN has moments and with those structures stretched to each one's own lattice, and take r²SCAN's correction for the mesh.", "definitions": "A solution energy is that of putting one guest atom in the crystal, and is positive where that costs energy. The guest comes from body-centred tetragonal In. A removed host atom goes to a reservoir at either of two limits. Each is where the host meets that pure element (hexagonal close-packed Ti; diamond-cubic Si) or, if that comes first, where the other element's vacancies cost nothing. Each method has its own limits, which are named as in r²SCAN. These are outer bounds, which ignore antisites, the host's other compounds and any that the guest would form. A relaxation volume is by how much the defect would swell the crystal at a fixed shape (which the bulk modulus also assumes), from the cell's pressure. The strain energy is roughly what that swelling would take off the solution energy, and hasn't been taken off. A route's highest saddle includes the making of any vacancy, and so is its activation energy in equilibrium, along its easiest direction. Routes and sites that aren't listed aren't compared, and may be lower.", "known_errors": "These solution energies haven't been checked against measurements. Interstitials' barriers in compounds haven't been checked against measurements. In compounds, activation energies were on average 51% off the measured ones, and 9 of 10 were too high. That misses our mark for the values. In tests, a final mesh 1.6 times as dense moved 9 solution energies by 0.03 eV on average (0.9% of their size, and 0.06 eV at most). Cells of twice the size moved 15 solution energies by 0.05 eV on average (1.4% of their size, and 0.19 eV at most). VASP in our DFT code's place moved 9 solution energies by 0.01 eV on average (0.3% of their size, and 0.03 eV at most).", "host": {"name": "TiSi", "structure": "FeB type", "space_group": "Pnma (62)", "r²SCAN lattice constants, Å": [6.507, 3.631, 4.99], "r²SCAN bulk modulus, GPa": 155, "supercell": "96 sites, at least 11.91 Å from their images", "formation energy, eV per atom": {"r²SCAN": -0.81, "PBEsol": -0.85, "RPBE": -0.74, "optB86b-vdW": -0.77}, "r²SCAN mean Bader charges, e": {"Ti": 1.26, "Si": -1.26}, "r²SCAN chemical potentials, in eV from the pure elements'": {"Ti-rich": {"Ti": 0.0, "Si": -1.61}, "Si-rich": {"Ti": -1.61, "Si": 0.0}}}, "sites": {"on the Ti site": {"solution energy, eV": {"against pure Ti": {"r²SCAN": 4.28, "PBEsol": 4.13, "RPBE": 4.11, "optB86b-vdW": 4.15}, "Ti-rich": {"r²SCAN": 4.28, "PBEsol": 4.13, "RPBE": 4.11, "optB86b-vdW": 4.15}, "Si-rich": {"r²SCAN": 2.67, "PBEsol": 2.42, "RPBE": 2.63, "optB86b-vdW": 2.61}}, "agreement": "r²SCAN, PBEsol, RPBE and optB86b-vdW put its value against pure Ti from 4.11 to 4.28 eV, a spread of 4% of r²SCAN's value.", "in r²SCAN": {"guest's nearest atoms' distances, Å": {"Si": [2.59, 2.67, 2.67, 2.73, 2.73, 2.87, 2.88], "Ti": [3.09, 3.09, 3.17, 3.17, 3.33, 3.33]}, "guest's Bader charge, e": 0.52, "guest's Bader volume, Å³": 16.6, "guest's moment, μB": 0.0, "relaxation volume, Å³": 8.2, "those distances in the perfect crystal, Å": {"Si": [2.56, 2.57, 2.57, 2.57, 2.57, 2.72, 2.76], "Ti": [3.19, 3.19, 3.23, 3.23, 3.23, 3.23]}, "guest's distance from the site, Å": 0.15, "largest move of a host atom, Å": 0.17, "strain energy of the fixed cell, eV": 0.02, "atoms around the guest (x y z from it, Å)": "Si -0.82 0.00 -2.46; Si -1.41 -1.86 1.30; Si -1.41 1.87 1.30; Si 2.00 -1.84 0.19; Si 2.00 1.85 0.19; Si -0.81 0.00 2.76; Si 2.58 0.00 -1.29; Ti -2.21 -1.81 -1.17; Ti -2.21 1.81 -1.17; Ti 1.07 -1.80 -2.38; Ti 1.07 1.81 -2.38; Ti 1.04 -1.81 2.59; Ti 1.04 1.81 2.59; Ti -3.20 0.00 1.34"}}, "on the Si site": {"solution energy, eV": {"against pure Si": {"r²SCAN": 2.28, "PBEsol": 2.38, "RPBE": 2.36, "optB86b-vdW": 2.28}, "Ti-rich": {"r²SCAN": 0.67, "PBEsol": 0.67, "RPBE": 0.88, "optB86b-vdW": 0.74}, "Si-rich": {"r²SCAN": 2.28, "PBEsol": 2.38, "RPBE": 2.36, "optB86b-vdW": 2.28}}, "agreement": "r²SCAN, PBEsol, RPBE and optB86b-vdW put its value against pure Si from 2.28 to 2.38 eV, a spread of 4% of r²SCAN's value.", "in r²SCAN": {"guest's nearest atoms' distances, Å": {"Si": [2.54, 2.54], "Ti": [2.63, 2.68, 2.68, 2.69, 2.69, 2.87, 2.91]}, "guest's Bader charge, e": -0.82, "guest's Bader volume, Å³": 20.9, "guest's moment, μB": 0.0, "relaxation volume, Å³": 10.9, "those distances in the perfect crystal, Å": {"Si": [2.39, 2.39], "Ti": [2.56, 2.57, 2.57, 2.57, 2.57, 2.72, 2.76]}, "guest's distance from the site, Å": 0.13, "largest move of a host atom, Å": 0.2, "strain energy of the fixed cell, eV": 0.04, "atoms around the guest (x y z from it, Å)": "Si -0.64 1.86 1.61; Si -0.64 -1.86 1.61; Ti 0.90 0.00 -2.47; Ti -1.54 1.92 -1.05; Ti -1.54 -1.92 -1.05; Ti 1.86 1.92 0.22; Ti 1.86 -1.92 0.22; Ti 0.81 0.00 2.76; Ti -2.48 0.00 1.51; Si 3.18 0.00 -0.93; Si -3.27 0.00 -0.92"}}, "added, as an interstitial": {"solution energy, eV": {"r²SCAN": 5.9, "PBEsol": 5.69, "RPBE": 5.68, "optB86b-vdW": 5.7}, "agreement": "r²SCAN, PBEsol, RPBE and optB86b-vdW put it from 5.68 to 5.90 eV, a spread of 4% of r²SCAN's value.", "in r²SCAN": {"form": "The guest is on a site of Si, 0.15 Å from its centre. An atom of Si (2.5 Å from the guest) lies off the sites, 2.3 Å from an atom of Ti.", "guest's nearest atoms' distances, Å": {"Si": [2.46, 2.54, 2.54], "Ti": [2.66, 2.66, 2.76, 2.77, 2.9, 2.9, 2.94]}, "guest's Bader charge, e": -0.54, "guest's Bader volume, Å³": 19.4, "guest's moment, μB": 0.0, "relaxation volume, Å³": 28.4, "atoms around the guest (x y z from it, Å)": "Si 1.24 0.00 -2.12; Si 0.75 -1.88 1.53; Si 0.75 1.88 1.53; Ti -1.82 -1.93 0.12; Ti -1.82 1.93 0.12; Ti -1.07 0.00 -2.55; Ti -0.69 0.00 2.68; Ti 1.68 2.10 -1.08; Ti 1.68 -2.10 -1.08; Ti 2.57 0.00 1.43; Si -3.18 0.00 -1.01", "strain energy of the fixed cell, eV": 0.28}}}, "compared": {"Ti-rich": {"lowest of these sites": {"r²SCAN": "Si site", "PBEsol": "Si site", "RPBE": "Si site", "optB86b-vdW": "Si site"}, "each route's highest saddle over the guest on its lowest site, eV": {"as an interstitial": {"r²SCAN": 7.44, "PBEsol": 7.16, "RPBE": 6.85, "optB86b-vdW": 7.01}, "by Si vacancies": {"r²SCAN": 4.27, "PBEsol": 4.25, "RPBE": 3.85, "optB86b-vdW": 4.11}}, "lowest of these routes": {"r²SCAN": "by Si vacancies", "PBEsol": "by Si vacancies", "RPBE": "by Si vacancies", "optB86b-vdW": "by Si vacancies"}}, "Si-rich": {"lowest of these sites": {"r²SCAN": "Si site", "PBEsol": "Si site", "RPBE": "Si site", "optB86b-vdW": "Si site"}, "each route's highest saddle over the guest on its lowest site, eV": {"as an interstitial": {"r²SCAN": 5.83, "PBEsol": 5.46, "RPBE": 5.37, "optB86b-vdW": 5.47}, "by Si vacancies": {"r²SCAN": 5.88, "PBEsol": 5.96, "RPBE": 5.33, "optB86b-vdW": 5.65}}, "lowest of these routes": {"r²SCAN": "as an interstitial", "PBEsol": "as an interstitial", "RPBE": "by Si vacancies", "optB86b-vdW": "as an interstitial"}}}, "run_times": ["r²SCAN relaxation of the perfect supercell, in our DFT code (96 atoms): 67 s on 16 vCPUs (AMD EPYC).", "r²SCAN single points at the full cutoff, on the fine mesh with a search for lower electronic states, and on the coarse mesh, in our DFT code, 10 runs (96 to 97 atoms): 22 to 35 s each on one H100.", "single points in PBEsol, RPBE, optB86b-vdW, in our DFT code, 4 runs (96 to 97 atoms): 12 to 28 s each on one H100.", "relaxations of a reference crystal or molecule in each functional, in our DFT code, 8 runs (2 to 8 atoms): 5 to 53 s each on 8 vCPUs (AMD EPYC).", "a search for single sites' forms with the learned potential PET-MAD-S 1.6, which only proposes structures, 2 runs (96 atoms): 49 to 130 s each on 4 vCPUs (AMD EPYC, Intel Xeon).", "r²SCAN relaxations of one site, in our DFT code, 2 runs (96 atoms): 69 to 71 s each on 8 vCPUs (Intel Xeon 6975P-C).", "a search for forms and paths with the learned potential PET-MAD-S 1.6, which only proposes structures (97 atoms): 1,089 s on 8 vCPUs (Intel Xeon).", "a stretch of the search for the lowest path, which is many r²SCAN relaxations and elastic bands, in our DFT code (97 atoms): 246 s on one H100."]}